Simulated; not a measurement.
{"formula": "NiSc6S4", "space_group": "Cmcm", "property": "band gap", "method": {"name": "HSE06, without phonons or spin–orbit coupling", "program": "dft", "known_error": "In our tests HSE06 closed several narrow gaps, of up to 0.3 eV, and an optical one of 0.75 eV. A zero can also be false where the real crystal has a lower symmetry."}, "notes": ["The calculation keeps the crystal's symmetry, so it could miss a gap that needs orbitals or charges to order, or atoms to pair."], "values": {"band_gap_eV": 0.0}, "structure": {"cell": {"a": 3.591, "b": 12.038, "c": 18.669}, "sites": [["Ni", "4c", 0, 0.1662, 0.25], ["Sc", "4a", 0, 0, 0], ["Sc", "4c", 0, 0.8217, 0.25], ["Sc", "8f", 0, 0.274, 0.0914], ["Sc", "8f", 0, 0.4417, 0.6675], ["S", "8f", 0, 0.0845, 0.6256], ["S", "8f", 0, 0.3591, 0.5395]], "relaxed_in": "r²SCAN", "starting_structure": "a guess, made by putting other elements into another crystal's structure, and relaxing or resizing it with learned potentials"}, "ground_state": {"method": "r²SCAN", "program": "dft", "energy_above_hull_meV_per_atom": 3, "band_gap_eV": 0.0, "magnetic_order": "none"}, "run_times": {"this_property": ["HSE06 single point with band energies (22 atoms, 54 k-points, bands at 9 k-points): 57 s on 32 vCPUs (AMD EPYC).", "HSE06 single point (22 atoms, 54 k-points): 36 s on 32 vCPUs (AMD EPYC).", "Together these used 50 vCPU-minutes."]}}